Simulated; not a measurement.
{"formula": "NiGa", "space_group": "Pm-3m", "property": "relaxed structure and ground state", "method": {"name": "PBE+D3", "program": "dft", "in_general": "The crystal is relaxed with density functional theory in a plane-wave PAW code, using PBE+D3, with spin. That is PBE, a GGA functional, with the D3(BJ) correction for dispersion forces. DFT starts from a learned potential's guess (PET-MAD or PET-OMat) where that lies near the starting structure, and from the starting structure too where the guess goes far. A few collinear magnetic orders are tried wherever a moment survives, and the relaxation keeps the starting symmetry unless such an order lowers it. All this is at 0 K, for perfectly ordered crystals, without zero-point energy, spin–orbit coupling or a Hubbard U."}, "values": {"volume_Å3_per_atom": 11.97, "density_g_per_cm3": 8.91, "formation_energy_eV_per_atom": -0.416, "band_gap_eV": 0.0, "magnetic_order": "none"}, "structure": {"cell": {"a": 2.882}, "sites": [["Ni", "1a", 0, 0, 0], ["Ga", "1b", 0.5, 0.5, 0.5]], "relaxed_in": "PBE+D3", "starting_structure": "a measured one from the Crystallography Open Database", "before_relaxation": {"space_group": "Pm-3m", "cell": {"a": 2.886}, "sites": [["Ni", "1a", 0, 0, 0], ["Ga", "1b", 0.5, 0.5, 0.5]]}}, "measured": ["Measured at an unlisted temperature: a = 2.886 Å (Guérin and Guivarc’h, Journal of Applied Physics 66, 2122, 1989; COD 1523760). The relaxed volume is 0.4% smaller."], "notes_on_the_results": {"notes": ["Relaxed NiGa: space group Pm-3m, 2 atoms in the primitive cell, 11.97 Å³ per atom, 8.91 g/cm³", "Neighbours: Ni has 8 Ga at 2.50 Å and 6 Ni at 2.88 Å. Ga has 8 Ni at 2.50 Å and 6 Ga at 2.88 Å.", "Formation energy: −0.416 eV per atom, from ferromagnetic fcc Ni (space group Fm-3m) and α-Ga (space group Cmce).", "Magnetism: no moments. No lower state came from starting with parallel spins.", "Band gap (PBE+D3): none, so it is a metal. The density of states at the Fermi level, averaged over about 0.1 eV, is 0.42 per eV per atom."]}, "run_times": {"this_calculation": ["PBE+D3 single point, 4 runs (2 atoms): from 3 s (500 k-points, spin-polarised) to 5 s (2,916 k-points, spin-polarised, light settings) on 4 vCPUs, summing to 14 s.", "PBE+D3 relaxation, 2 runs (2 atoms): 4 s (3,456 k-points, 6 steps) and 4 s (8,788 k-points, 2 steps) on 4 vCPUs (AMD EPYC).", "PBE+D3 single point with band energies (2 atoms, 2,048 k-points, bands at 288 k-points): 3 s on 4 vCPUs (AMD EPYC).", "s-dftd3, D3 dispersion energies at several volumes (2 atoms): 1 s on 4 vCPUs (AMD EPYC).", "Together these used 1.7 vCPU-minutes."]}}